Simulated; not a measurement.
{"series": "Core levels of the products of the adsorption of fluorinating gases on Si(100)-(2×1), with one OH and one H on each dimer, and every OH on the same side of the row", "what_changes": "the gas", "about": "These values are gathered from the members' own records, and the series may have further members that aren't given here. A pair of members is compared in the methods that have both. The methods disagree on it if two put it in opposite orders, each by more than any stated margin, and it's otherwise too close to tell if one is within that margin. Signs are counted likewise. A percentage is null where the mean size is within the margin. Agreement between methods doesn't show that they're right.", "quantities": [{"quantity": "F 1s binding energy from the clean face's vacuum level, in eV", "methods_and_checks": ["Plane-wave PAW DFT in VASP 6.6.1, as the difference of total energies with and without a core hole, corrected on a surface for the hole's periodic images. Each functional takes the same structure, which r²SCAN+rVV10 in our DFT code relaxed, mostly from a learned potential's proposal. Each element's binding energies are tied to one measured line, so the functionals' agreement on their size shows little, and it's their changes between members that test them. The runs have a frozen core, and on our test molecules r²SCAN's 2p shifts of Al, Si, P and S were on average 6 to 7% larger than all-electron PySCF's, by up to 0.6 eV, and some metals' were off by as large a share or more. A small shift whose initial- and final-state parts nearly cancel can be off by a larger one. A member with unlike atoms of an element gives the sort that its note names. Unless the quantity names an element, that atom can be of another element from one member to the next, as the one that binds comes first. Outside metals each face has its own zero, its vacuum level, so a change of binding energy between faces includes that of their potentials, and spectra wouldn't show it as it stands. Members can differ in their site and coverage, and their own records have the known errors."], "members": [{"member": "F2", "note": "1s of F, bonded to Si of the surface", "r²SCAN": 690.06, "HSE06": 689.99, "PBEsol": 690.0}, {"member": "NF3", "note": "1s of F, bonded to 2 Si of the surface", "r²SCAN": 691.84, "HSE06": 691.74, "PBEsol": 691.65}, {"member": "SF4", "note": "1s of F, bonded to Si of the surface; its sort is unchecked against measurements", "r²SCAN": 690.35, "HSE06": 690.26, "PBEsol": 690.28}, {"member": "SF6", "note": "1s of F, bonded to Si of the surface; its sort is unchecked against measurements", "r²SCAN": 690.16, "HSE06": 690.1, "PBEsol": 690.09}, {"member": "ClF3", "note": "1s of F, bonded to Si of the surface", "r²SCAN": 689.65, "HSE06": 689.55, "PBEsol": 689.57}, {"member": "XeF2", "note": "1s of F, bonded to Si of the surface; its sort is unchecked against measurements", "r²SCAN": 690.01, "HSE06": 689.94, "PBEsol": 689.96}], "agreement": {"margin": 0.1, "all methods": {"on_each_member's_sign": {"agree": 6, "disagree": 0}, "on_each_pair's_order": {"agree": 13, "disagree": 0, "too_close_to_tell": 2}}, "HSE06 against r²SCAN": {"on_each_member's_sign": {"agree": 6, "disagree": 0}, "on_each_pair's_order": {"agree": 13, "disagree": 0, "too_close_to_tell": 2}, "mean_difference": -0.0817, "mean_absolute_difference_as_percent_of_the_mean_size": 0.0, "mean_absolute_difference_in_changes_between_members_as_percent_of_their_mean_size": 2.6}, "PBEsol against r²SCAN": {"on_each_member's_sign": {"agree": 6, "disagree": 0}, "on_each_pair's_order": {"agree": 13, "disagree": 0, "too_close_to_tell": 2}, "mean_difference": -0.0867, "mean_absolute_difference_as_percent_of_the_mean_size": 0.0, "mean_absolute_difference_in_changes_between_members_as_percent_of_their_mean_size": 6.3}}}, {"quantity": "shift of the named atom's line from the free molecule's, in eV", "methods_and_checks": ["Plane-wave PAW DFT in VASP 6.6.1, as the difference of total energies with and without a core hole, corrected on a surface for the hole's periodic images. Each functional takes the same structure, which r²SCAN+rVV10 in our DFT code relaxed, mostly from a learned potential's proposal. Each element's binding energies are tied to one measured line, so the functionals' agreement on their size shows little, and it's their changes between members that test them. The runs have a frozen core, and on our test molecules r²SCAN's 2p shifts of Al, Si, P and S were on average 6 to 7% larger than all-electron PySCF's, by up to 0.6 eV, and some metals' were off by as large a share or more. A small shift whose initial- and final-state parts nearly cancel can be off by a larger one. A member with unlike atoms of an element gives the sort that its note names. Unless the quantity names an element, that atom can be of another element from one member to the next, as the one that binds comes first. Outside metals each face has its own zero, its vacuum level, so a change of binding energy between faces includes that of their potentials, and spectra wouldn't show it as it stands. Members can differ in their site and coverage, and their own records have the known errors."], "members": [{"member": "F2", "note": "1s of F, bonded to Si of the surface; counted from free F2's F bonded to F", "r²SCAN": -6.69, "HSE06": -6.74, "PBEsol": -6.84}, {"member": "NF3", "note": "1s of F, bonded to 2 Si of the surface; counted from free NF3's F bonded to N", "r²SCAN": -2.95, "HSE06": -3.11, "PBEsol": -3.12}, {"member": "SF4", "note": "1s of F, bonded to Si of the surface; counted from free SF4's F bonded to S (the mean of 4 such atoms, at 693.94 eV in r²SCAN, which lie from 692.80 to 695.08); its sort is unchecked against measurements", "r²SCAN": -3.59, "HSE06": -3.66, "PBEsol": -3.6}, {"member": "SF6", "note": "1s of F, bonded to Si of the surface; counted from free SF6's F bonded to S; its sort is unchecked against measurements", "r²SCAN": -4.72, "HSE06": -4.79, "PBEsol": -4.71}, {"member": "ClF3", "note": "2p3/2 of Cl, bonded to Si of the surface; counted from free ClF3's Cl bonded to 3 F", "r²SCAN": -8.57, "HSE06": -8.93, "PBEsol": -8.41}, {"member": "XeF2", "note": "1s of F, bonded to Si of the surface; counted from free XeF2's F bonded to Xe; its sort is unchecked against measurements", "r²SCAN": -1.33, "HSE06": -1.28, "PBEsol": -1.5}], "agreement": {"margin": 0.1, "all methods": {"on_each_member's_sign": {"agree": 6, "disagree": 0}, "on_each_pair's_order": {"agree": 15, "disagree": 0}}, "HSE06 against r²SCAN": {"on_each_member's_sign": {"agree": 6, "disagree": 0}, "on_each_pair's_order": {"agree": 15, "disagree": 0}, "mean_difference": -0.11, "mean_absolute_difference_as_percent_of_the_mean_size": 2.7, "mean_absolute_difference_in_changes_between_members_as_percent_of_their_mean_size": 4.9}, "PBEsol against r²SCAN": {"on_each_member's_sign": {"agree": 6, "disagree": 0}, "on_each_pair's_order": {"agree": 15, "disagree": 0}, "mean_difference": -0.055, "mean_absolute_difference_as_percent_of_the_mean_size": 2.4, "mean_absolute_difference_in_changes_between_members_as_percent_of_their_mean_size": 4.8}}}, {"quantity": "shift from the substrate's own line, of a surface atom that the species has changed, in eV", "methods_and_checks": ["Plane-wave PAW DFT in VASP 6.6.1, as the difference of total energies with and without a core hole, corrected on a surface for the hole's periodic images. Each functional takes the same structure, which r²SCAN+rVV10 in our DFT code relaxed, mostly from a learned potential's proposal. Each element's binding energies are tied to one measured line, so the functionals' agreement on their size shows little, and it's their changes between members that test them. The runs have a frozen core, and on our test molecules r²SCAN's 2p shifts of Al, Si, P and S were on average 6 to 7% larger than all-electron PySCF's, by up to 0.6 eV, and some metals' were off by as large a share or more. A small shift whose initial- and final-state parts nearly cancel can be off by a larger one. A member with unlike atoms of an element gives the sort that its note names. Unless the quantity names an element, that atom can be of another element from one member to the next, as the one that binds comes first. Outside metals each face has its own zero, its vacuum level, so a change of binding energy between faces includes that of their potentials, and spectra wouldn't show it as it stands. Members can differ in their site and coverage, and their own records have the known errors."], "members": [{"member": "F2", "note": "2p3/2 of surface Si bonded to H and 2 Si, and to F of the species", "r²SCAN": 1.33, "HSE06": 1.32, "PBEsol": 1.16}, {"member": "NF3", "note": "2p3/2 of surface Si bonded to O and Si, and to 2 F and N of the species", "r²SCAN": 2.74, "HSE06": 2.67, "PBEsol": 2.43}, {"member": "SF4", "note": "2p3/2 of surface Si bonded to O and 2 Si, and to F of the species; its sort is unchecked against measurements", "r²SCAN": 2.04, "HSE06": 2.02, "PBEsol": 1.84}, {"member": "SF6", "note": "2p3/2 of surface Si bonded to O and 2 Si, and to F of the species; its sort is unchecked against measurements", "r²SCAN": 1.94, "HSE06": 1.92, "PBEsol": 1.72}, {"member": "ClF3", "note": "2p3/2 of surface Si bonded to O and Si, and to F and Cl of the species", "r²SCAN": 3.28, "HSE06": 3.23, "PBEsol": 2.97}, {"member": "XeF2", "note": "2p3/2 of surface Si bonded to O and 2 Si, and to F of the species; its sort is unchecked against measurements", "r²SCAN": 2.08, "HSE06": 2.06, "PBEsol": 1.86}], "agreement": {"margin": 0.1, "all methods": {"on_each_member's_sign": {"agree": 6, "disagree": 0}, "on_each_pair's_order": {"agree": 13, "disagree": 0, "too_close_to_tell": 2}}, "HSE06 against r²SCAN": {"on_each_member's_sign": {"agree": 6, "disagree": 0}, "on_each_pair's_order": {"agree": 13, "disagree": 0, "too_close_to_tell": 2}, "mean_difference": -0.0317, "mean_absolute_difference_as_percent_of_the_mean_size": 1.4, "mean_absolute_difference_in_changes_between_members_as_percent_of_their_mean_size": 3.2}, "PBEsol against r²SCAN": {"on_each_member's_sign": {"agree": 6, "disagree": 0}, "on_each_pair's_order": {"agree": 13, "disagree": 0, "too_close_to_tell": 2}, "mean_difference": -0.238, "mean_absolute_difference_as_percent_of_the_mean_size": 10.7, "mean_absolute_difference_in_changes_between_members_as_percent_of_their_mean_size": 8.4}}}, {"quantity": "S 2p3/2 binding energy from the clean face's vacuum level, in eV", "methods_and_checks": ["Plane-wave PAW DFT in VASP 6.6.1, as the difference of total energies with and without a core hole, corrected on a surface for the hole's periodic images. Each functional takes the same structure, which r²SCAN+rVV10 in our DFT code relaxed, mostly from a learned potential's proposal. Each element's binding energies are tied to one measured line, so the functionals' agreement on their size shows little, and it's their changes between members that test them. The runs have a frozen core, and on our test molecules r²SCAN's 2p shifts of Al, Si, P and S were on average 6 to 7% larger than all-electron PySCF's, by up to 0.6 eV, and some metals' were off by as large a share or more. A small shift whose initial- and final-state parts nearly cancel can be off by a larger one. A member with unlike atoms of an element gives the sort that its note names. Unless the quantity names an element, that atom can be of another element from one member to the next, as the one that binds comes first. Outside metals each face has its own zero, its vacuum level, so a change of binding energy between faces includes that of their potentials, and spectra wouldn't show it as it stands. Members can differ in their site and coverage, and their own records have the known errors."], "members": [{"member": "SF4", "note": "2p3/2 of S in F2S (which has no bond to the surface), bonded to 2 F; its own record has a doubt; its sort is unchecked against measurements. Its energy was slow to settle, probably as electrons drifted into a level that the hole pulls down, so every functional's value may include some or all of that transfer.", "r²SCAN": 170.4, "HSE06": 170.92, "PBEsol": 170.21}, {"member": "SF6", "note": "2p3/2 of S in F4S (which has no bond to the surface), bonded to 4 F; its own record has a doubt; its sort is unchecked against measurements. Its energy was slow to settle, probably as electrons drifted into a level that the hole pulls down, so every functional's value may include some or all of that transfer.", "r²SCAN": 173.66, "HSE06": 174.32, "PBEsol": 173.32}], "agreement": {"margin": 0.1, "all methods": {"on_each_member's_sign": {"agree": 2, "disagree": 0}, "on_each_pair's_order": {"agree": 1, "disagree": 0}}, "HSE06 against r²SCAN": {"on_each_member's_sign": {"agree": 2, "disagree": 0}, "on_each_pair's_order": {"agree": 1, "disagree": 0}, "mean_difference": 0.59, "mean_absolute_difference_as_percent_of_the_mean_size": 0.3, "mean_absolute_difference_in_changes_between_members_as_percent_of_their_mean_size": 4.3}, "PBEsol against r²SCAN": {"on_each_member's_sign": {"agree": 2, "disagree": 0}, "on_each_pair's_order": {"agree": 1, "disagree": 0}, "mean_difference": -0.265, "mean_absolute_difference_as_percent_of_the_mean_size": 0.2, "mean_absolute_difference_in_changes_between_members_as_percent_of_their_mean_size": 4.6}}}]}